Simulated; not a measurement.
{"formula": "ZrNiZn5", "space_group": "P4/mmm", "property": "Bader charges", "method": {"name": "r²SCAN, with Bader's analysis of the density", "program": "our DFT code", "known_error": "In our tests on over 100 crystals, our DFT code's and VASP's mean charges of an element differed by 0.01 e in the median, and by about 0.3 e at most, in perchlorates, where our DFT code's match a calculation with all the electrons."}, "notes": ["Sites are numbered by element in the order of the structure's list, and are given only where an element's atoms differ by 0.05 e or more.", "A Bader charge is not an oxidation state: in a salt it's usually smaller, and in an alloy it also counts how the atoms share the space.", "Our own script averages the atoms' charges, and gives any maximum of the density on a bond between two like atoms of a non-metal or metalloid to those atoms.", "Electrons between the atoms, as in an electride, count as an atom's unless the density has a maximum there."], "values": {"mean_charges_e": {"Zr": 1.39, "Ni": -0.56, "Zn": -0.17}, "charges_of_unlike_sites_e": {"Zn1": -0.44, "Zn2": -0.1}, "mean_basin_volumes_Å3": {"Zr": 14.7, "Ni": 14.2, "Zn": 16.0}}, "structure": {"cell": {"a": 4.139, "c": 6.351}, "sites": [["Zr", "1a", 0, 0, 0], ["Ni", "1b", 0, 0, 0.5], ["Zn", "1c", 0.5, 0.5, 0], ["Zn", "4i", 0, 0.5, 0.299]], "relaxed_in": "r²SCAN", "starting_structure": "a calculated one from the Alexandria database"}, "ground_state": {"method": "r²SCAN", "program": "our DFT code", "energy_above_hull_meV_per_atom": 40, "magnetic_order": "none"}, "run_times": {"this_property": ["Our DFT code, r²SCAN single point with Bader charges (7 atoms, 810 k-points): 27 s on 4 vCPUs (AMD EPYC)."]}}